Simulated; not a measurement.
{"formula": "MoCo8", "space_group": "I4/mmm", "property": "magnetocrystalline anisotropy and orbital moments", "method": {"name": "r²SCAN with spin–orbit coupling, in the projected form, by second variation, summed by tetrahedra, without the spins' canting", "program": "dft", "known_error": "On 20 ferromagnetic metals in our tests, given their measured structures and orders, it had the measured easy direction for 16 and the anisotropy constant within a factor of two for 10, but another order can reverse its sign. r²SCAN has no unique form for spins that can tilt. On 60 random magnets with small cells, in the DFT code but with smearing, older PAW data and coarser k-meshes, the spin–orbit part in its multicollinear form, which we trust less, differed from the projected form's by a median of 21%, and had the other sign for 6."}, "notes": ["The anisotropy is for 0 K, and includes the dipolar energy. We haven't tested the orbital moments against measurements.", "An element's sites are numbered as they come in the structure.", "The remaining notes are on the crystal's structure and ground state.", "r²SCAN puts the magnetic metals Cr, Fe and Co too low in energy beside many of their compounds, so one that has been made can seem unstable, most of all where that element is among its competing phases.", "r²SCAN can give a metal moments that are too large, or that the real one lacks, and can choose the wrong order."], "structure": {"cell": {"a": 7.566, "c": 3.562}, "sites": [["Mo", "2a", 0, 0, 0], ["Co", "8h", 0.3289, 0.3289, 0], ["Co", "8i", 0.3388, 0, 0]], "relaxed_in": "r²SCAN", "starting_structure": "a calculated one from the Alexandria database"}, "values": {"anisotropy_constant_MJ_per_m3": -0.41, "anisotropy_energy_meV_per_magnetic_atom": -0.033, "easy_plane_at_right_angles_to": "c", "direction_is_clear_of_the_k_point_error": true, "field_that_turns_it_out_of_the_plane_T": 0.7, "spin_magnetisation_T": 1.49, "orbital_moments_μB": {"spins along c": {"Mo": 0.016, "Co1": 0.073, "Co2": 0.068}, "spins along a": {"Mo": 0.025, "Co1": 0.07, "Co2": 0.071}}}, "ground_state": {"method": "r²SCAN", "program": "dft", "energy_above_hull_meV_per_atom": 143, "magnetic_order": "ferromagnetic"}, "notes_on_the_results": {"notes": ["Spin–orbit coupling is added to the collinear state by second variation. In r²SCAN the spin moments within atomic spheres are Mo −0.25, Co1 1.73, Co2 1.81 μB.", "The spins lie in the plane at right angles to c. Along c they cost 0.0329 meV per magnetic atom more, so K = −0.41 MJ/m³, to within about 0.04 from the k-points and how they are summed.", "In meV per magnetic atom, the energy along a less that along c is made of −0.0289 from spin–orbit coupling in second variation with smearing, −0.0062 from removing the smearing and +0.0022 from the dipolar fields between the atoms (without a sample's shape). Half the change in each element's spin–orbit energy is Mo −0.0075, Co −0.0188. That splits what two elements cause together equally between them, and would add up to the first part if second order were exact.", "Orbital moments are means over a site's atoms, projected on orthogonalised (Löwdin) atomic orbitals, in second variation, and positive where parallel to the atom's spin.", "As a magnet it has no easy axis, and so no magnetic hardness.", "The dipolar part is summed over the spin density of the run without spin–orbit coupling. It leaves out each atom's field on itself, taking an atom to be all the points that lie nearest to it. With touching spheres as the atoms, it would be +0.0021 meV per magnetic atom, in place of +0.0022.", "In its projected form, r²SCAN sees the spin density only along the direction that is being tested, so a tilt of the spins away from that direction has no exchange field. Symmetry lets the spins cant when they lie along some of these directions. The projected form leaves out the energy of that canting, which can exceed the whole anisotropy, and reverse its sign.", "The finest k-mesh has 3,000 points. The directions' energies are summed on it by tetrahedra, which have no smearing but converge more slowly with the k-mesh. The density, the spin and orbital moments and the elements' shares have a Gaussian smearing of 0.1 eV. The PAW data and the cutoff, of 561 eV, are the defaults of the DFT code."]}, "run_times": {"this_property": ["r²SCAN single point (9 atoms, 375 k-points, spin-polarised): 24 s on 4 vCPUs (Intel Xeon).", "NumPy and SciPy, dipolar sum over the spin density: 4 s on 4 vCPUs (Intel Xeon).", "r²SCAN single point with force-theorem magnetic anisotropy, continued from the converged state (9 atoms, 375 k-points, 3,000-point k-mesh for the non-self-consistent bands, spin-polarised): 2.5 min on 4 vCPUs (Intel Xeon).", "Together these used 12 vCPU-minutes."]}}